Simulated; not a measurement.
{"formula": "KTl2NpBr6", "space_group": "P2_1/c", "property": "electric field gradients and quadrupole couplings", "method": {"name": "r²SCAN+U (U = 1 eV on Np)", "program": "dft", "known_error": "In our tests on 74 crystals, none a known magnet or with a U, 83 quadrupole couplings lay typically 10% from the measured ones, but small ones can be far off, and in four salts with nearly degenerate d orbitals Fe's Mössbauer splittings were mostly 1.6 to 3 times too large."}, "notes": ["The gradients are for atoms at rest. Vzz is the tensor's principal value of largest size. A coupling is the size of eQVzz/h, for the isotope's tabulated quadrupole moment Q (Stone, IAEA, INDC(NDS)-0833, 2021). A site's number counts its element's sites in the structure's order.", "Spin–orbit coupling is left out, which can move the gradients at and beside Tl and Np. In our tests it moved some heavy elements' by next to nothing, and Bi's in Bi₂Se₃ by over half.", "We haven't compared a gradient at Tl with measurement, so the known error doesn't cover it.", "The gradients are those of the magnetic state, whose order, uneven filling of the orbitals or slight distortion can give a site a gradient or an asymmetry that the structure's symmetry forbids. Where it makes a site's atoms differ, the largest is given. An NQR line leaves out the hyperfine field of that order, which would split it.", "The remaining notes are on the crystal's structure and ground state.", "The ground state's moments on neptunium are the spins alone, without the orbital moments that spin–orbit coupling brings. The real moments on neptunium, and their order, may be quite different, or they may vanish.", "With spin–orbit coupling a gap in r²SCAN+U is usually too narrow, so it needn't be nearer the real one than the gap without.", "r²SCAN+U can choose the wrong magnetic order, or give one to a crystal that really has none."], "caution": "The crystal's structure or ground state is in some doubt; see the notes after the results.", "values": {"sites": {"K": {"Vzz_1e21_V_per_m2": 0.7, "asymmetry": 0.64, "isotope": "39K", "quadrupole_coupling_size_MHz": 1.02, "highest_NQR_line_MHz": 0.543}, "Tl": {"Vzz_1e21_V_per_m2": 5.72, "asymmetry": 0.43}, "Np": {"Vzz_1e21_V_per_m2": null}, "Br1": {"Vzz_1e21_V_per_m2": 4.15, "asymmetry": 0.16, "Vzz_axis": "towards a neighbouring Np", "isotope": "79Br", "quadrupole_coupling_size_MHz": 31.0, "highest_NQR_line_MHz": 15.6}, "Br2": {"Vzz_1e21_V_per_m2": 7.61, "asymmetry": 0.67, "Vzz_axis": "towards a neighbouring Np", "isotope": "79Br", "quadrupole_coupling_size_MHz": 56.8, "highest_NQR_line_MHz": 30.5}, "Br3": {"Vzz_1e21_V_per_m2": -7.0, "asymmetry": 0.23, "Vzz_axis": "at 87° to its shortest bond (to Np)", "isotope": "79Br", "quadrupole_coupling_size_MHz": 52.2, "highest_NQR_line_MHz": 26.4}}}, "structure": {"cell": {"a": 7.711, "b": 8.6, "c": 13.185, "beta": 121.24}, "sites": [["K", "2a", 0, 0, 0], ["Tl", "4e", 0.1992, 0.086, 0.7343], ["Np", "2d", 0.5, 0, 0.5], ["Br", "4e", 0.1374, 0.169, 0.4495], ["Br", "4e", 0.2583, 0.7161, 0.4192], ["Br", "4e", 0.4028, 0.0614, 0.2593]], "relaxed_in": "r²SCAN+U (U = 1 eV on Np)", "starting_structure": "a calculated one from the Alexandria database"}, "ground_state": {"method": "r²SCAN+U", "program": "dft", "energy_above_hull_meV_per_atom": 24, "magnetic_order": "ferromagnetic", "kind_of_order_is_decided_in_this_method": false}, "notes_on_the_results": {"notes": ["In 10²¹ V/m², Vzz comes out as −5.54 (asymmetry 0.37) at Np. That isn't given as a value, since the f shell may be partly filled, and this calculation can't be relied on for which of its orbitals are filled.", "By Löwdin's projections, Br1's p orbital along the axis of Vzz holds 1.79 electrons, and the two across it 1.83 each on average; Br2's p orbital along the axis of Vzz holds 1.76 electrons, and the two across it 1.85 each on average; Br3's p orbital along the axis of Vzz holds 1.87 electrons, and the two across it 1.78 each on average. These counts move charge from anions to cations, so they compare only between sites with like neighbours, and to about 0.03 electron. In our tests an imbalance of under 0.2 electron followed the gradient poorly.", "The remaining notes are on the crystal's structure and ground state.", "The magnetic order is undecided, since the lowest states are too close to rank with confidence. The spins lie 7.7 Å or more apart and hardly couple, so they would be paramagnetic at all but the lowest temperatures.", "The electrons with a U may settle in several states, and this is the lowest that a search found in this cell."]}, "run_times": {"this_property": ["r²SCAN+U single point with electric field gradients (20 atoms, 60 k-points, spin-polarised): 61 s on 16 vCPUs (Intel Xeon).", "r²SCAN+U single point (20 atoms, 60 k-points, spin-polarised): 89 s on 16 vCPUs (Intel Xeon).", "Together these used 40 vCPU-minutes."]}}